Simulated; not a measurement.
{"formula": "NaGaOSe", "space_group": "Pmc2_1", "property": "spin–orbit splittings at the band edges", "method": {"name": "r²SCAN with spin–orbit coupling", "program": "dft", "known_error": "In our tests on 11 semiconductors with no atom heavier than tellurium, r²SCAN's split-off energies were typically 5% under the measured ones (in Carrier and Wei, arXiv:cond-mat/0403409), while its gaps are usually too narrow, and its spin splittings have had only one test against measurement (Sakano et al., arXiv:1205.3005)."}, "notes": ["The bands, and so the gap, were made self-consistent with spin–orbit coupling, with no atom moved.", "Coordinates of k are in the reciprocal axes of the conventional cell.", "The remaining notes are on the crystal's structure and ground state.", "The gap in r²SCAN is typically 20 to 30% too narrow, by our tests."], "values": {"r²SCAN_gap_without_the_coupling_eV": 2.77, "r²SCAN_gap_with_the_coupling_eV": 2.76, "valence_top_at": "zone-boundary point k = (0, 0.5, 0)", "conduction_bottom_at": "Γ", "valence_spin_splitting_meV": 0, "valence_spin_splitting_coefficient_α_eV_Å": "under 0.05", "conduction_spin_splitting_meV": 0, "conduction_spin_splitting_coefficient_α_eV_Å": 0.09}, "structure": {"cell": {"a": 3.814, "b": 7.358, "c": 5.7}, "sites": [["Na", "2a", 0, 0.2226, 0], ["Ga", "2b", 0.5, 0.3855, 0.4085], ["O", "2b", 0.5, 0.4038, 0.082], ["Se", "2a", 0, 0.1982, 0.5059]], "relaxed_in": "r²SCAN", "starting_structure": "a calculated one from the Open Quantum Materials Database"}, "ground_state": {"method": "r²SCAN", "program": "dft", "energy_above_hull_meV_per_atom": 9, "magnetic_order": "none"}, "notes_on_the_results": {"notes": ["Without the coupling, neither edge is a threefold level that lies clear of the other bands, so no split-off energy is given.", "Spins at the valence edge: the band's two branches lie within 1 meV of each other. Near the zone-boundary point k = (0, 0.5, 0) they have no splitting that is linear in k, or one with a coefficient under 0.05 eV Å. The fit gives about 0.025, which is too small to be resolved here.", "Spins at the conduction edge: the band's two branches lie within 1 meV of each other. Near Γ they part by 2αk, with a linear coefficient α of 0.09 eV Å along [1 0 0], under 0.05 along [0 1 0], and next to nothing at right angles to both. The spins circle round the point at right angles to k, in Rashba's pattern. Their component along any one axis makes up at most 76% of their squared length, with each direction of k weighted by its splitting squared. Rashba's pattern makes up 92% of the spins' squared length, with the same weights."]}, "run_times": {"this_property": ["r²SCAN+SOC single point with band energies (8 atoms, 60 k-points, with a search for the band edges over many further k-points): 15 s on 16 vCPUs (AMD EPYC)."]}}